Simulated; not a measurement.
{"material": "amorphous SiO₂/largely crystalline HfO₂ with an oxide layer of 50% Ca and 50% Ce, at 10.9×10¹⁴ cations/cm²", "family": "thinner and thicker dipole layers between amorphous silica and largely crystalline hafnia", "design": {"dopant": "Ca", "codopant": "Ce", "share": 50, "cations": 12}, "added_cations_1e14_per_cm2": {"Ca": 5.44, "Ce": 5.44}, "method": "Learned potentials made this structure. NEP89 quenched the two films, and PET-MAD relaxed them, and then, with every mass set to 25 u, melted the middle of the stack at 5000 K, held it at 3200 K for 4.5 ps, cooled it to 1400 K in 9 ps and then to 100 K, and relaxed it. r²SCAN at 500 eV (PAW, Γ point, dipole correction) then relaxed it for up to 12 steps, towards 0.12 eV/Å. Atoms tagged 0 stayed where the potentials put them, and those tagged 2 moved as one body. The undoped stacks' and crystalline oxides' values were calculated beforehand in the DFT code, with the same PAW files. A threshold shift is the vacuum step of a blank, which is the same stack with a layer of HfO₂, less this stack's. The blank's layer has as many cations as this one. What HSE06 adds to the blank is taken from a blank with eight. No cell was tested for whether bonds still join the silica to the hafnia.", "check_against_measurements": "At this dose the method failed its check. With La, Al and Y, mean shifts from the blank were 0.37 V off, where predicting no shift gives 0.29, though the three came out in the measured order. From the stack with no layer, which wasn't the check's zero, they were 0.20 V off. The measured values were interpolated or scaled from other doses, and the other elements and quantities are unchecked at this one. No measured shift was compared for Ca. No measured shift was compared for Ce.", "limits": "There is no silicon channel, gate metal or fixed charge, and the layer was put at the interface by hand. The potentials have no explicit long-range electrostatics. PET-MAD's energies favour large dipoles more than r²SCAN's do, so it probably exaggerates differences between layers. The slab's free faces can set its gap. The melt's height is fixed by an assumed volume for each oxide, which the added thickness mostly repeats.", "note": "This is one small glass. Its step scatters from glass to glass by 0.6 to 1.2 V, depending on the layer, so only the mean of many is a prediction. A state's shares are as the DFT code divides it among the atoms, and another division would give other shares.", "zero_of_the_shifts": "The blank only adds HfO₂ to HfO₂, which should shift nothing, yet its vacuum step lies 0.41 ± 0.05 V from that of the stack with no layer, for an unknown cause. So the zero of these shifts is unsure by about that much, and those from the blank were mostly more negative than the measured ones.", "threshold_shift_of_all_cells_V": {"mean": -0.842, "standard_error": 0.06, "cells": 122, "mean_from_the_stack_with_no_layer": -0.416}, "r2SCAN": {"vacuum_step_hafnia_less_silica_eV": -0.312, "slab_gap_eV": 1.213, "highest_filled_state_shares": {"O": 0.93, "Si": 0.03, "Hf": 0.0, "Ce": 0.02, "Ca": 0.02}, "lowest_empty_state_shares": {"O": 0.03, "Si": 0.0, "Hf": 0.0, "Ce": 0.97, "Ca": 0.0}, "threshold_shift_V": -1.158, "largest_force_left_eV_per_angstrom": 0.56, "dopants": {"Ca": {"effective_coordination_number": 4.88, "oxygen_bond_angstrom": 2.348, "share_of_its_oxygens_on_Si": 0.68, "share_of_its_oxygens_on_Hf": 0.28}, "Ce": {"effective_coordination_number": 4.57, "oxygen_bond_angstrom": 2.197, "share_of_its_oxygens_on_Si": 0.26, "share_of_its_oxygens_on_Hf": 0.63}}, "Si_O_Si_bridges": 40, "oxygens_on_one_Si": 16, "O_O_bonds": 0}, "structure_from_the_learned_potentials": {"cell_angstrom": [10.5, 10.5, 30.0], "elements": "O O O O O Si Si O Si Si Si O Si Si O O O Si O Si Si O O Si Si Si O O O O O Si O O O O O O O O Si O O O Si O O O O O O O O Si O O O Si Si O Si Si Si O Si O Si O O O O O Hf O O O Hf O Hf O O O O O O O Hf O O O Hf Hf O O O O Hf O O O O O O Hf Hf O Hf O Hf O O Hf O O Hf Hf O O Hf O Hf O Hf O Hf O Hf O O Hf O Hf O O Hf O O O O O O O Hf Hf O O Ce Ca O Ca O O O O O O O O Ce Ce O Ce O Ce Ca Ce O O Ca Ca Ca O O O", "tags": "101011000000111100101101001100010011001110100001010111001011010010110110211222221212112212212221212111111112222111222112211211122212121221211211111111111111111111111111111111", "positions_angstrom": [[6.805, 7.161, 14.047], [6.463, 9.793, 5.167], [8.458, 10.242, 15.556], [7.145, 3.904, 5.548], [3.007, 5.044, 14.493], [10.094, 0.655, 9.076], [5.062, 9.721, 6.005], [4.737, 3.018, 6.091], [2.286, 0.317, 6.084], [1.471, 7.931, 7.353], [6.609, 5.971, 8.44], [3.157, 4.156, 7.821], [2.3, 3.187, 11.87], [7.426, 4.625, 10.779], [0.99, 8.033, 8.897], [0.969, 4.03, 12.189], [5.326, 6.929, 8.065], [5.747, 4.28, 6.282], [4.141, 6.23, 12.324], [3.699, 2.698, 7.28], [1.715, 9.083, 9.893], [2.182, 1.607, 12.239], [3.79, 0.089, 5.448], [4.132, 5.02, 13.31], [8.681, 3.822, 6.116], [6.807, 9.943, 8.434], [1.055, 0.098, 9.576], [6.72, 5.904, 10.027], [4.597, 8.189, 5.895], [6.177, 4.528, 7.833], [0.676, 4.201, 8.46], [5.985, 2.003, 9.44], [8.748, 3.639, 7.735], [8.982, 10.395, 5.228], [1.62, 8.449, 11.372], [6.348, 9.199, 9.786], [1.889, 9.407, 6.796], [8.011, 6.479, 7.719], [9.925, 2.167, 9.679], [9.041, 10.15, 9.784], [2.18, 4.412, 9.134], [4.516, 2.015, 8.499], [3.762, 3.602, 12.495], [9.978, 0.842, 7.444], [9.97, 1.032, 5.828], [5.452, 10.163, 7.544], [8.366, 7.775, 5.405], [2.499, 3.164, 10.18], [2.732, 6.909, 7.101], [4.715, 9.529, 11.901], [0.962, 0.732, 5.22], [7.486, 9.955, 11.912], [6.638, 3.311, 10.155], [6.034, 10.032, 11.219], [9.45, 2.54, 5.468], [2.49, 1.681, 6.958], [10.043, 10.306, 12.306], [7.912, 9.303, 5.746], [9.001, 9.528, 11.378], [7.092, 1.087, 8.678], [9.066, 6.73, 6.46], [7.057, 5.57, 13.89], [4.341, 6.862, 6.756], [4.889, 5.607, 5.851], [8.84, 1.313, 15.411], [9.337, 5.275, 5.778], [9.74, 3.64, 9.007], [5.686, 10.406, 14.468], [0.046, 7.358, 6.79], [2.26, 5.781, 9.934], [9.007, 4.538, 10.204], [7.828, 9.237, 7.38], [9.613, 9.299, 23.293], [6.991, 6.0, 20.377], [1.075, 3.883, 19.84], [0.225, 0.549, 23.014], [6.944, 7.548, 24.384], [5.793, 2.298, 24.823], [4.353, 2.297, 23.304], [2.985, 9.29, 24.766], [6.993, 8.963, 20.166], [0.54, 5.799, 24.829], [1.647, 7.7, 18.865], [5.793, 5.802, 24.823], [5.827, 5.464, 17.31], [9.189, 0.295, 19.08], [6.945, 4.049, 24.389], [2.983, 5.793, 24.777], [4.254, 9.321, 21.176], [0.226, 4.047, 23.017], [9.61, 2.299, 23.296], [8.282, 7.549, 20.706], [2.948, 0.547, 22.818], [5.473, 4.047, 23.008], [2.984, 2.289, 24.782], [1.15, 10.1, 17.609], [9.611, 5.799, 23.292], [2.541, 10.114, 15.076], [0.541, 2.296, 24.833], [5.558, 4.785, 14.146], [6.487, 10.39, 17.479], [3.701, 10.454, 18.838], [4.511, 7.476, 19.224], [5.366, 5.569, 19.2], [0.272, 5.847, 19.279], [3.082, 2.355, 15.514], [6.722, 1.8, 17.982], [5.474, 7.545, 22.998], [4.356, 5.795, 23.303], [2.95, 7.535, 22.818], [8.232, 2.302, 24.761], [2.973, 7.599, 20.623], [4.834, 8.595, 16.938], [6.32, 0.914, 19.809], [1.693, 7.544, 24.403], [1.691, 4.044, 24.409], [8.201, 4.049, 22.804], [5.46, 2.656, 16.836], [5.387, 9.439, 18.872], [8.2, 0.553, 22.804], [6.942, 0.549, 24.387], [9.462, 5.773, 21.141], [0.365, 9.418, 19.372], [8.232, 9.299, 24.754], [2.862, 4.162, 20.669], [8.914, 2.289, 20.993], [1.684, 1.062, 16.204], [2.948, 4.036, 22.825], [0.542, 9.296, 24.83], [4.358, 9.295, 23.295], [6.675, 3.604, 19.291], [1.693, 0.545, 24.405], [1.717, 9.205, 20.87], [0.229, 7.549, 23.009], [8.062, 4.179, 20.613], [5.793, 9.299, 24.817], [8.233, 5.802, 24.756], [9.407, 9.305, 21.208], [8.203, 7.546, 22.802], [3.828, 4.316, 18.909], [9.615, 7.622, 19.22], [5.471, 0.549, 23.002], [8.012, 0.334, 20.671], [2.982, 0.442, 20.657], [2.722, 6.026, 16.819], [0.022, 1.296, 15.169], [1.004, 5.748, 15.425], [4.206, 7.575, 10.714], [1.141, 0.927, 20.006], [3.93, 1.043, 13.85], [1.737, 6.006, 20.744], [3.234, 9.288, 9.484], [1.19, 7.794, 15.557], [9.205, 4.379, 19.01], [3.715, 2.314, 21.125], [1.226, 2.63, 17.427], [7.428, 4.957, 12.323], [5.543, 1.082, 10.721], [6.63, 9.066, 15.359], [4.057, 4.167, 16.452], [9.294, 7.94, 11.236], [2.747, 8.336, 16.938], [4.224, 5.715, 21.164], [0.398, 6.408, 11.37], [3.242, 0.87, 10.306], [10.393, 2.304, 18.887], [8.462, 2.156, 16.884], [0.51, 6.719, 13.274], [8.094, 4.712, 16.929], [10.142, 2.014, 12.877], [1.013, 9.08, 13.62], [10.468, 5.615, 17.231], [8.25, 5.106, 14.839], [8.342, 2.08, 14.123]]}, "structure_after_r2SCAN": {"cell_angstrom": [10.5, 10.5, 30.0], "elements": "O O O O O Si Si O Si Si Si O Si Si O O O Si O Si Si O O Si Si Si O O O O O Si O O O O O O O O Si O O O Si O O O O O O O O Si O O O Si Si O Si Si Si O Si O Si O O O O O Hf O O O Hf O Hf O O O O O O O Hf O O O Hf Hf O O O O Hf O O O O O O Hf Hf O Hf O Hf O O Hf O O Hf Hf O O Hf O Hf O Hf O Hf O Hf O O Hf O Hf O O Hf O O O O O O O Hf Hf O O Ce Ca O Ca O O O O O O O O Ce Ce O Ce O Ce Ca Ce O O Ca Ca Ca O O O", "tags": "101011000000111100101101001100010011001110100001010111001011010010110110211222221212112212212221212111111112222111222112211211122212121221211211111111111111111111111111111111", "positions_angstrom": [[6.69, 7.114, 13.613], [6.463, 9.793, 5.167], [8.82, 9.887, 15.132], [7.145, 3.904, 5.548], [2.949, 4.207, 14.403], [10.112, 0.635, 9.064], [5.062, 9.721, 6.005], [4.737, 3.018, 6.091], [2.286, 0.317, 6.084], [1.471, 7.931, 7.353], [6.609, 5.971, 8.44], [3.157, 4.156, 7.821], [2.42, 3.229, 11.755], [7.434, 4.551, 10.739], [1.0, 8.027, 8.891], [1.059, 4.014, 12.138], [5.326, 6.929, 8.065], [5.747, 4.28, 6.282], [3.503, 6.38, 12.892], [3.699, 2.698, 7.28], [1.717, 9.033, 9.93], [2.407, 1.668, 12.202], [3.79, 0.089, 5.448], [3.966, 4.924, 13.348], [8.681, 3.822, 6.116], [6.807, 9.943, 8.434], [1.062, 0.058, 9.584], [6.742, 5.853, 10.023], [4.597, 8.189, 5.895], [6.177, 4.528, 7.833], [0.676, 4.201, 8.46], [5.98, 1.957, 9.43], [8.748, 3.639, 7.735], [8.982, 10.395, 5.228], [1.618, 8.327, 11.376], [6.376, 9.163, 9.763], [1.889, 9.407, 6.796], [8.011, 6.479, 7.719], [9.958, 2.148, 9.669], [9.043, 10.133, 9.737], [2.178, 4.406, 9.111], [4.516, 2.015, 8.499], [3.881, 3.892, 12.053], [9.978, 0.842, 7.444], [9.97, 1.032, 5.828], [5.452, 10.163, 7.544], [8.366, 7.775, 5.405], [2.435, 3.094, 10.071], [2.732, 6.909, 7.101], [4.799, 9.438, 11.962], [0.962, 0.732, 5.22], [7.525, 9.936, 11.87], [6.646, 3.249, 10.13], [6.066, 9.961, 11.193], [9.45, 2.54, 5.468], [2.49, 1.681, 6.958], [10.1, 10.224, 12.223], [7.912, 9.303, 5.746], [9.018, 9.484, 11.316], [7.101, 1.075, 8.66], [9.066, 6.73, 6.46], [6.957, 5.534, 13.755], [4.341, 6.862, 6.756], [4.889, 5.607, 5.851], [9.231, 0.959, 15.259], [9.337, 5.275, 5.778], [9.752, 3.62, 8.997], [5.961, 10.333, 14.4], [0.046, 7.358, 6.79], [2.31, 5.746, 9.948], [9.016, 4.498, 10.19], [7.828, 9.237, 7.38], [9.759, 8.822, 23.046], [7.144, 5.522, 20.144], [1.236, 3.406, 19.647], [0.372, 0.072, 22.767], [7.09, 7.072, 24.137], [5.939, 1.822, 24.577], [4.5, 1.82, 23.057], [3.131, 8.814, 24.519], [7.161, 8.471, 19.879], [0.687, 5.323, 24.582], [1.804, 7.238, 18.66], [5.94, 5.326, 24.577], [5.938, 5.058, 17.116], [9.324, -0.175, 18.865], [7.091, 3.573, 24.142], [3.13, 5.317, 24.53], [4.412, 8.862, 20.912], [0.372, 3.571, 22.77], [9.756, 1.823, 23.049], [8.433, 7.068, 20.462], [3.094, 0.071, 22.572], [5.619, 3.57, 22.761], [3.131, 1.813, 24.536], [1.267, 9.705, 17.457], [9.758, 5.323, 23.045], [2.667, 9.595, 14.986], [0.687, 1.82, 24.586], [5.458, 4.784, 14.053], [6.757, 9.976, 17.23], [3.848, 10.017, 18.554], [4.643, 7.057, 18.956], [5.494, 5.185, 19.006], [0.432, 5.372, 19.09], [3.56, 1.73, 15.559], [7.016, 1.354, 17.766], [5.621, 7.069, 22.751], [4.502, 5.318, 23.056], [3.097, 7.058, 22.571], [8.378, 1.826, 24.514], [3.114, 7.147, 20.38], [5.109, 8.215, 16.697], [6.465, 0.413, 19.555], [1.839, 7.068, 24.156], [1.838, 3.567, 24.162], [8.347, 3.572, 22.558], [6.077, 2.423, 16.49], [5.575, 9.032, 18.622], [8.347, 0.076, 22.557], [7.088, 0.073, 24.14], [9.619, 5.307, 20.898], [0.506, 8.93, 19.176], [8.378, 8.823, 24.507], [3.029, 3.684, 20.431], [9.058, 1.808, 20.734], [2.019, 0.621, 16.179], [3.095, 3.56, 22.578], [0.688, 8.82, 24.584], [4.504, 8.819, 23.048], [6.844, 3.087, 19.071], [1.84, 0.068, 24.158], [1.872, 8.746, 20.658], [0.375, 7.073, 22.762], [8.219, 3.701, 20.361], [5.939, 8.822, 24.57], [8.379, 5.326, 24.509], [9.559, 8.82, 20.962], [8.349, 7.07, 22.555], [3.984, 3.874, 18.651], [9.761, 7.142, 18.973], [5.617, 0.072, 22.755], [8.159, -0.15, 20.442], [3.144, -0.018, 20.414], [3.009, 5.761, 16.384], [0.405, 0.818, 14.999], [1.1, 5.413, 15.218], [3.954, 7.51, 11.099], [1.305, 0.468, 19.806], [4.003, 0.402, 13.693], [1.909, 5.526, 20.526], [3.251, 9.241, 9.592], [1.102, 7.425, 15.636], [9.347, 3.908, 18.751], [3.892, 1.842, 20.876], [1.428, 2.242, 17.21], [7.39, 4.8, 12.288], [5.53, 0.996, 10.68], [6.77, 8.808, 15.157], [4.296, 3.662, 16.295], [9.283, 7.898, 11.157], [2.959, 7.891, 16.711], [4.385, 5.251, 20.908], [0.403, 6.376, 11.417], [3.229, 0.881, 10.19], [10.559, 1.844, 18.674], [8.834, 1.625, 16.771], [0.218, 6.615, 13.322], [8.041, 4.091, 16.621], [10.456, 1.886, 12.759], [0.46, 8.969, 14.088], [10.806, 5.054, 17.071], [8.098, 5.197, 14.798], [8.821, 2.039, 14.174]]}, "run_times": ["melt and quench of 2 cells with the learned potential PET-MAD, 64 runs (174 atoms): 2,897 to 6,172 s each on 4 vCPUs (AMD EPYC, Intel Xeon).", "r²SCAN relaxation, 128 runs (174 atoms): 492 to 6,508 s each on 16 vCPUs (AMD EPYC, Intel Xeon).", "HSE06 single point, 3 runs (174 atoms): 1,021 to 1,399 s each on 16 vCPUs (Intel Xeon)."]}